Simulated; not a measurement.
{"formula": "Sr3Cr(BO3)3", "space_group": "R-3", "property": "orbital make-up of the electronic states", "method": {"name": "r²SCAN+U (U = 1 eV on Cr), with Löwdin's projections of the states", "program": "our DFT code", "known_error": "In our tests on eleven compounds of Cr to Ni, VASP's U, which acts on other orbitals than our DFT code's, gave the d states 1 to 9 points more of the valence edge, in one made the lowest empty state another band's, and moved the d states' centre up by up to 0.4 eV and the anion's p down by up to 0.6 in the five where those were compared, while another choice of orbitals often changes a share by 10 to 60% of itself."}, "notes": ["Our DFT code projects the states on free atoms' orbitals, made orthogonal by Löwdin's method, and our own script averages over energy, so counts and shares are approximate.", "A shell's centre is the mean energy of the middle 80% of its filled states, over all its element's atoms, and its marks are the means around their 10% and 90% points. Its count includes its share of the bonds, so a formally empty shell has one too.", "What a shell has below the lowest energy that is counted, as in the 2s bands of N, O and F, is left out, so its count can be short.", "Energies are from the valence-band top, and states are counted down to −12 eV. A shell may have gaps between its marks, so its centre is a mean and needn't be a level. Weight in a distant band can pull a mark far out, and the centre too.", "The U lowers the filled states of the shell that it acts on and raises the empty ones, so these figures depend on its size.", "The shares of the highest filled and the lowest empty state are means over any states that are degenerate with them. Those within 0.3 eV can differ, since a flatter band nearby can outweigh that state.", "The rest of the states lies in shells that aren't named, such as most elements' outer s, or in no orbital, as between the atoms. Most metals' empty p shells aren't projected on, so their neighbours' counts and shares take in part of that weight.", "The empty d shell of Sr is projected on for the shares, and not for the counts.", "The d shell of Sr is wide enough to take in part of the neighbours' states, so its weight in the filled states can be too high.", "The remaining notes are on the crystal's structure and ground state.", "In our tests on oxides, the gap in r²SCAN with a U missed measured ones by 0.5 eV on average, and was about as often too wide as too narrow.", "r²SCAN+U can choose the wrong magnetic order, or give one to a crystal that really has none."], "caution": "The crystal's structure or ground state is in some doubt; see the notes after the results.", "structure": {"cell": {"a": 11.969, "c": 9.011}, "sites": [["Sr", "18f", 0.0391, 0.4722, 0.3049], ["Cr", "3a", 0, 0, 0], ["Cr", "3b", 0, 0, 0.5], ["B", "18f", 0.054, 0.1845, 0.232], ["O", "18f", 0.0101, 0.2639, 0.1842], ["O", "18f", 0.0257, 0.8801, 0.1374], ["O", "18f", 0.0482, 0.1578, 0.3824]], "relaxed_in": "r²SCAN+U (U = 1 eV on Cr)", "starting_structure": "a guess, made by putting other elements into another crystal's structure, and relaxing or resizing it with learned potentials"}, "values": {"filled_shells": {"Cr 3d": {"electrons_per_atom": 4.1, "centre_eV": -2.01, "lower_mark_eV": -5.6, "upper_mark_eV": -0.1}, "B 2p": {"electrons_per_atom": 1.0, "centre_eV": -4.82, "lower_mark_eV": -5.7, "upper_mark_eV": -3.3}, "O 2p": {"electrons_per_atom": 5.1, "centre_eV": -3.07, "lower_mark_eV": -5.9, "upper_mark_eV": -1.0}}, "shares_within_0.3_eV_of_the_valence_band_top_percent": {"Cr 3d": 50, "O 2p": 45, "Sr 4d": 2, "B 2p": 1, "the rest": 2}, "shares_within_0.3_eV_of_the_conduction_band_bottom_percent": {"Cr 3d": 65, "O 2p": 17, "B 2p": 6, "Sr 4d": 4, "the rest": 9}, "shares_of_the_highest_filled_state_percent": {"O 2p": 49, "Cr 3d": 47, "Sr 4d": 1, "the rest": 3}, "shares_of_the_lowest_empty_state_percent": {"Cr 3d": 63, "O 2p": 15, "B 2p": 8, "Sr 4d": 5, "the rest": 9}, "other_spins_edge_below_the_valence_band_top_eV": 0.64, "other_spins_edge_above_the_conduction_band_bottom_eV": 0.9, "top_and_bottom_have_opposite_spins": false}, "ground_state": {"method": "r²SCAN+U", "program": "our DFT code", "energy_above_hull_meV_per_atom": 0, "magnetic_order": "ferromagnetic", "kind_of_order_is_decided_in_this_method": false}, "notes_on_the_results": {"notes": ["The remaining notes are on the crystal's structure and ground state.", "The magnetic order is undecided, since the lowest states are too close to rank with confidence."]}, "run_times": {"this_property": ["Our DFT code, r²SCAN+U single point with density of states, 2 runs (32 atoms, 4×4×4 k-mesh, 8×8×8 k-mesh for the density of states, spin-polarised): 91 s to 1.7 min each on 16 vCPUs (AMD EPYC).", "Of these, the runs added for the analysis of the shells (methods run: r²SCAN+U) used 27 vCPU-minutes.", "Of these, the runs added for the analysis of the band edges (methods run: r²SCAN+U) used 24 vCPU-minutes.", "A calculation may also rest on runs that weren't added for it."]}}